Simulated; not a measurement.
{"material": "amorphous La₀.₆Si₀.₄O₁.₇ on 4H-SiC", "family": "amorphous insulators on GaN and silicon carbide", "design": {"channel": "4H-SiC", "host": "La", "guest": "Si", "share": 0.4, "nitrogen": 0}, "what": "one cell of amorphous La₀.₆Si₀.₄O₁.₇", "formula": "La22O63Si15", "method": "Quenched from the melt with the learned potential PET-MAD, which also gave the vibrations, and relaxed with its cell in r²SCAN (our DFT code). The gap with vibrations is from one snapshot, so its difference from the gap at rest is noisy. A gap is at Γ. It passes over one filled level for every 20 anions, and up to as many empty ones that are spread over fewer than ten atoms. The optical permittivity is from r²SCAN in VASP.", "check_against_measurements": {"summary": "Barriers for holes were compared with 18 photoemission values from three groups, mostly of simple oxides on GaN. A change of insulator within one group's values was 0.63 eV off, against 1.03 eV for predicting no change, but among the metal oxides alone it was hardly better than predicting no change. Barriers for electrons failed the same check (1.6 eV off, no better than no change), and oxynitrides, the interface's own dipole and the other properties are unchecked.", "properties": {"barrier for holes": {"bar": "missed, with an error in a change of 0.63 eV, where 0.5 was allowed and predicting no change gives 1.03", "least_change_taken_as_resolved": "0.65 eV"}}, "failed": {"barrier for electrons": "an error in a change of 1.63 eV, against a bar of 0.50 and 1.60 for predicting no change"}}, "known_limit": "Against 12 measured cases on GaN and SiC, ten of this method's conduction edges were within about 0.8 eV, as often high as low. MgO's was about 3 eV too low, and that of an oxide of Al and Ti 1.5 eV too high. So a change in the barrier for electrons between insulators was no better than predicting none.", "caveats": ["By our own rule, a cell is partly crystallised if its cations' strongest Bragg peak is over half a perfect crystal's. Glassy ones have 0.15 to 0.4 of it, and some lie between.", "The hybrid's gaps of these glasses can miss those of real films by about 2 eV either way. Silica's is 9.9 eV against a measured 8.9 (Afanas'ev and Stesmans, 2000), and MgO's barriers on GaN are 2.3 eV for holes and 0.1 for electrons, against a measured 1.2 and 2.8 (Supardan and colleagues, 2019)."], "quench_ps": 13.8, "partly_crystallised": false, "density_g_cm3": 4.932, "optical_permittivity_zz": 3.444, "gap_ev": {"r2scan": 4.53, "hse06": 5.621, "dielectric_dependent_pbe0": 6.733, "dielectric_dependent_pbe0_with_vibrations": 6.335}, "cations": {"La": {"anions_around": 7.591, "median_bond_angstrom": 2.53}, "Si": {"anions_around": 4.0, "median_bond_angstrom": 1.634}}, "largest_force_left_ev_angstrom": 0.024, "structure_from_learned_potential": {"lattice_angstrom": [[11.444, 0.0, 0.0], [0.0, 11.444, 0.0], [0.0, 0.0, 11.444]], "sites_fractional": [["Si", 0.4141, 0.4967, 0.7898], ["Si", 0.904, 0.5858, 0.4208], ["O", 0.9173, 0.3077, 0.5114], ["La", 0.2542, 0.8834, 0.1993], ["La", 0.8467, 0.3288, 0.3142], ["O", 0.7411, 0.375, 0.7841], ["Si", 0.3728, 0.6538, 0.2773], ["La", 0.4841, 0.6816, 0.9879], ["O", 0.8977, 0.1038, 0.3104], ["O", 0.4117, 0.4918, 0.9298], ["Si", 0.3517, 0.0998, 0.4773], ["O", 0.706, 0.1797, 0.3934], ["O", 0.0271, 0.7745, 0.7185], ["La", 0.2254, 0.2217, 0.6845], ["O", 0.4613, 0.9667, 0.2139], ["O", 0.7893, 0.5131, 0.3801], ["O", 0.0201, 0.5184, 0.3795], ["Si", 0.0823, 0.3226, 0.1604], ["O", 0.3689, 0.825, 0.6187], ["O", 0.4723, 0.6375, 0.5461], ["La", 0.1317, 0.5607, 0.75], ["La", 0.4941, 0.847, 0.439], ["O", 0.007, 0.2425, 0.7212], ["O", 0.0941, 0.2273, 0.057], ["O", 0.7298, 0.4194, 0.0439], ["O", 0.5238, 0.3113, 0.0709], ["O", 0.2357, 0.6415, 0.5891], ["O", 0.8918, 0.8736, 0.1977], ["La", 0.7117, 0.7554, 0.2247], ["O", 0.3782, 0.0861, 0.6184], ["Si", 0.988, 0.3488, 0.6234], ["O", 0.509, 0.6983, 0.2894], ["La", 0.6712, 0.184, 0.9337], ["O", 0.8927, 0.5406, 0.9254], ["La", 0.3771, 0.9781, 0.8204], ["La", 0.6149, 0.1346, 0.5836], ["Si", 0.3674, 0.6832, 0.6248], ["Si", 0.6504, 0.8952, 0.74], ["O", 0.525, 0.0595, 0.0115], ["La", 0.8105, 0.8266, 0.5228], ["O", 0.316, 0.4114, 0.7392], ["O", 0.8758, 0.1472, 0.9111], ["Si", 0.4974, 0.9382, 0.0784], ["La", 0.9411, 0.047, 0.0938], ["La", 0.9269, 0.0464, 0.7418], ["La", 0.2976, 0.3281, 0.9861], ["O", 0.2061, 0.8816, 0.7966], ["O", 0.3792, 0.635, 0.7625], ["O", 0.1924, 0.4136, 0.1635], ["O", 0.8977, 0.7096, 0.3439], ["O", 0.8896, 0.6301, 0.5541], ["O", 0.3684, 0.5237, 0.3359], ["O", 0.6098, 0.9202, 0.6024], ["O", 0.3249, 0.6693, 0.1447], ["O", 0.6297, 0.3609, 0.5699], ["O", 0.1232, 0.3873, 0.5902], ["O", 0.8287, 0.0444, 0.53], ["Si", 0.7775, 0.555, 0.0115], ["La", 0.9494, 0.3381, 0.9088], ["O", 0.5671, 0.5497, 0.1283], ["O", 0.2801, 0.9894, 0.4227], ["Si", 0.6202, 0.3643, 0.7111], ["O", 0.4813, 0.1054, 0.4216], ["O", 0.1315, 0.4422, 0.9174], ["O", 0.6703, 0.7246, 0.436], ["O", 0.547, 0.4843, 0.7418], ["Si", 0.984, 0.812, 0.2853], ["O", 0.757, 0.8008, 0.7256], ["O", 0.544, 0.853, 0.8209], ["O", 0.7129, 0.9508, 0.3554], ["O", 0.2703, 0.2168, 0.4618], ["O", 0.6351, 0.3697, 0.2573], ["O", 0.0708, 0.2785, 0.2952], ["O", 0.0989, 0.0437, 0.6098], ["O", 0.5994, 0.8404, 0.0764], ["O", 0.3084, 0.7551, 0.3581], ["O", 0.1088, 0.7075, 0.9202], ["O", 0.9638, 0.3966, 0.1315], ["La", 0.5826, 0.5255, 0.4175], ["La", 0.0622, 0.5899, 0.082], ["O", 0.2929, 0.1681, 0.863], ["O", 0.11, 0.0157, 0.2096], ["O", 0.685, 0.6219, 0.9281], ["O", 0.952, 0.4572, 0.7106], ["La", 0.1673, 0.8536, 0.5696], ["O", 0.702, 0.0263, 0.7748], ["La", 0.0823, 0.0948, 0.3984], ["La", 0.7903, 0.5897, 0.7454], ["Si", 0.0831, 0.8248, 0.8426], ["La", 0.1984, 0.4271, 0.3973], ["O", 0.5569, 0.2445, 0.7542], ["O", 0.0022, 0.9261, 0.9012], ["O", 0.0874, 0.7504, 0.2128], ["O", 0.7414, 0.1512, 0.1245], ["La", 0.5722, 0.1576, 0.2286], ["O", 0.3809, 0.8813, 0.0157], ["O", 0.8306, 0.622, 0.1224], ["Si", 0.79, 0.0641, 0.3922], ["Si", 0.6058, 0.4157, 0.1244], ["O", 0.0225, 0.8797, 0.4055]]}, "structure_after_r2scan": {"lattice_angstrom": [[11.563, 0.018, -0.016], [0.018, 11.591, 0.027], [-0.016, 0.027, 11.268]], "sites_fractional": [["Si", 0.4157, 0.4959, 0.7919], ["Si", 0.9067, 0.5875, 0.4234], ["O", 0.917, 0.3053, 0.5139], ["La", 0.2549, 0.8827, 0.2018], ["La", 0.8431, 0.3281, 0.3176], ["O", 0.7391, 0.3707, 0.784], ["Si", 0.3738, 0.6564, 0.2813], ["La", 0.4819, 0.6757, 0.9972], ["O", 0.9019, 0.1029, 0.3077], ["O", 0.412, 0.4874, 0.9339], ["Si", 0.3545, 0.1002, 0.4748], ["O", 0.7115, 0.173, 0.3958], ["O", 0.0019, 0.839, 0.6985], ["La", 0.2297, 0.2222, 0.6812], ["O", 0.4647, 0.96, 0.2198], ["O", 0.794, 0.5143, 0.3825], ["O", 0.0241, 0.524, 0.3844], ["Si", 0.0784, 0.327, 0.1603], ["O", 0.3731, 0.8283, 0.6241], ["O", 0.474, 0.6425, 0.5485], ["La", 0.1359, 0.5513, 0.7444], ["La", 0.4978, 0.8463, 0.44], ["O", 0.0157, 0.2452, 0.7234], ["O", 0.0867, 0.2322, 0.056], ["O", 0.7245, 0.416, 0.0528], ["O", 0.5202, 0.3052, 0.0762], ["O", 0.2383, 0.6512, 0.5952], ["O", 0.8968, 0.8731, 0.1936], ["La", 0.7173, 0.7632, 0.2275], ["O", 0.3794, 0.0854, 0.6184], ["Si", 0.9911, 0.3486, 0.6234], ["O", 0.5093, 0.6988, 0.2901], ["La", 0.6732, 0.1752, 0.9313], ["O", 0.8807, 0.5331, 0.9276], ["La", 0.3688, 0.9725, 0.8197], ["La", 0.6163, 0.1309, 0.5823], ["Si", 0.3708, 0.6879, 0.6296], ["Si", 0.6492, 0.8938, 0.7418], ["O", 0.5284, 0.0559, 0.0179], ["La", 0.8155, 0.8247, 0.5318], ["O", 0.316, 0.4145, 0.7394], ["O", 0.8757, 0.1499, 0.9077], ["Si", 0.4974, 0.9342, 0.081], ["La", 0.9467, 0.0492, 0.0896], ["La", 0.936, 0.0501, 0.7345], ["La", 0.2963, 0.3273, 0.9878], ["O", 0.2015, 0.8657, 0.794], ["O", 0.3853, 0.6345, 0.7676], ["O", 0.1919, 0.4105, 0.165], ["O", 0.9018, 0.7125, 0.3473], ["O", 0.8922, 0.6304, 0.5599], ["O", 0.368, 0.5279, 0.3407], ["O", 0.614, 0.9212, 0.6006], ["O", 0.3264, 0.6721, 0.1465], ["O", 0.6297, 0.3619, 0.5657], ["O", 0.1241, 0.3875, 0.5871], ["O", 0.84, 0.0388, 0.53], ["Si", 0.7686, 0.5491, 0.0168], ["La", 0.947, 0.3373, 0.908], ["O", 0.559, 0.5397, 0.1387], ["O", 0.2841, 0.991, 0.4189], ["Si", 0.6198, 0.3604, 0.7086], ["O", 0.484, 0.105, 0.4208], ["O", 0.1289, 0.4491, 0.9199], ["O", 0.6749, 0.7247, 0.4358], ["O", 0.5458, 0.478, 0.7416], ["Si", 0.9876, 0.8102, 0.2823], ["O", 0.7435, 0.7887, 0.7294], ["O", 0.5394, 0.8641, 0.8226], ["O", 0.7214, 0.9489, 0.3542], ["O", 0.2753, 0.2171, 0.4561], ["O", 0.6327, 0.3625, 0.2657], ["O", 0.0649, 0.2816, 0.2963], ["O", 0.1128, 0.055, 0.6059], ["O", 0.5968, 0.8355, 0.077], ["O", 0.3104, 0.7572, 0.3621], ["O", 0.0677, 0.7035, 0.8869], ["O", 0.9628, 0.4034, 0.1312], ["La", 0.584, 0.5301, 0.4136], ["La", 0.0449, 0.5932, 0.071], ["O", 0.2921, 0.1678, 0.8652], ["O", 0.117, 0.0193, 0.2035], ["O", 0.6756, 0.614, 0.9321], ["O", 0.9523, 0.455, 0.7107], ["La", 0.1732, 0.8604, 0.5652], ["O", 0.7087, 0.0203, 0.7746], ["La", 0.0871, 0.0972, 0.3931], ["La", 0.7817, 0.5812, 0.7463], ["Si", 0.0682, 0.8339, 0.8303], ["La", 0.1992, 0.4284, 0.3913], ["O", 0.559, 0.2406, 0.7505], ["O", 0.0089, 0.9357, 0.9086], ["O", 0.087, 0.7484, 0.2047], ["O", 0.7436, 0.1489, 0.1234], ["La", 0.576, 0.1504, 0.2281], ["O", 0.3796, 0.8823, 0.0183], ["O", 0.8248, 0.6208, 0.1244], ["Si", 0.7975, 0.0606, 0.3916], ["Si", 0.6005, 0.4084, 0.1312], ["O", 0.033, 0.8802, 0.3991]]}, "run_times": ["r²SCAN and HSE06 on the channel's crystal in our DFT code (8 atoms): 8 s on 16 vCPUs (Intel Xeon).", "melt, quench and vibrations of the glass with PET-MAD, 6 runs (100 atoms): 1,531 to 2,599 s each on 4 vCPUs (AMD EPYC).", "r²SCAN relaxation of the glass in our DFT code, 6 runs (100 atoms): 172 to 604 s each on 16 vCPUs (AMD EPYC, Intel Xeon).", "levels of the glass in our DFT code, once with HSE06 and twice with dielectric-dependent PBE0, 6 runs (100 atoms): 292 to 605 s each on 16 vCPUs (AMD EPYC, Intel Xeon).", "melt and quench of the insulator on the channel with PET-MAD, 10 runs (269 atoms): 635 to 2,319 s each on 16 vCPUs (AMD EPYC, Intel Xeon).", "r²SCAN relaxation of the stack in our DFT code, 10 runs (365 atoms): 213 to 415 s each on 16 vCPUs (AMD EPYC, Intel Xeon)."]}